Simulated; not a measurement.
{"material": "amorphous In₉₀W₁₀ oxide", "nominal_atomic_percent": {"In": 33.96, "O": 62.26, "W": 3.77}, "how_its_cells_were_made": "The learned potential PET-MAD-S 1.6 cooled 6 melts of about 100 atoms (starting temperature 3000 to 3800 K) at 66 to 84 K/ps, with its pressure corrected to DFT's, to 45% of their starting temperature, and then to 300 K in a few ps. VASP, in r²SCAN+rVV10 without spin, then relaxed each glass's atoms and volume at 0 K. Springs kept the hot anions from pairing. So fast a quench leaves more disorder than a real glass has, and the composition may really crystallise or unmix.", "cell": "Number 1 of 6. One cell's values scatter about the glass's.", "atoms_in_the_cell": {"In": 34, "O": 63, "W": 4}, "structure": {"method": "A learned potential's quench, last relaxed in r²SCAN+rVV10 by our DFT code.", "cubic_cell_side_angstrom": 11.141, "positions_angstrom": {"In": [[5.7, 7.66, 2.63], [6.59, 4.21, 3.16], [6.1, 3.65, 9.25], [1.0, 5.66, 10.68], [10.11, 5.17, 2.64], [2.74, 3.07, 9.76], [2.27, 0.53, 1.48], [3.49, 6.24, 8.12], [7.03, 8.32, 5.62], [0.56, 4.03, 7.49], [4.17, 10.22, 4.15], [7.1, 11.01, 3.09], [6.46, 4.99, 6.17], [9.52, 10.74, 6.27], [9.54, 5.67, 5.78], [1.17, 2.37, 4.13], [0.14, 2.71, 0.42], [1.61, 8.18, 2.35], [6.14, 1.73, 5.96], [8.04, 2.76, 0.63], [4.65, 9.64, 0.15], [9.21, 2.58, 4.84], [2.98, 4.65, 2.15], [5.09, 5.81, 0.08], [9.28, 8.4, 3.25], [8.72, 2.21, 8.09], [8.78, 10.61, 10.87], [0.79, 7.95, 7.43], [1.13, 8.85, 10.52], [0.51, 0.37, 9.23], [10.11, 0.33, 2.47], [3.46, 3.62, 5.89], [3.36, 7.04, 4.92], [1.08, 10.3, 4.73]], "O": [[9.25, 7.02, 1.53], [4.64, 2.25, 9.89], [7.75, 6.56, 6.51], [0.65, 3.73, 9.68], [5.8, 0.16, 4.69], [3.41, 2.67, 1.28], [7.45, 7.37, 3.64], [1.12, 9.62, 8.63], [5.08, 8.24, 4.63], [0.53, 4.53, 1.34], [0.02, 6.05, 7.04], [7.18, 6.37, 10.81], [3.97, 10.34, 9.23], [8.1, 3.25, 9.76], [8.43, 1.51, 3.12], [2.7, 4.29, 7.99], [11.12, 9.55, 2.96], [5.77, 0.22, 7.68], [9.62, 1.47, 0.47], [5.52, 3.49, 4.93], [3.17, 10.51, 6.39], [8.16, 9.46, 7.33], [4.25, 0.41, 0.77], [4.26, 1.91, 6.88], [6.48, 9.47, 10.15], [5.48, 9.8, 2.35], [7.99, 0.2, 9.08], [9.73, 3.67, 6.81], [2.68, 7.55, 6.76], [10.9, 10.45, 10.92], [0.61, 1.61, 2.2], [10.74, 0.74, 4.66], [2.47, 9.59, 0.9], [2.52, 0.41, 3.66], [8.19, 1.3, 6.17], [2.28, 1.25, 8.33], [3.04, 4.97, 0.0], [11.02, 9.29, 6.07], [10.7, 3.74, 4.03], [5.84, 8.66, 7.51], [0.65, 7.37, 0.72], [8.33, 4.33, 1.89], [8.58, 10.1, 1.78], [1.52, 2.8, 6.12], [1.79, 7.03, 9.3], [4.41, 5.58, 6.16], [9.06, 8.5, 10.17], [10.27, 6.69, 4.06], [6.7, 1.08, 0.39], [6.79, 3.29, 7.37], [8.34, 9.79, 4.61], [2.55, 6.47, 3.09], [8.03, 4.42, 4.72], [9.97, 5.77, 10.17], [10.37, 0.96, 7.79], [1.62, 1.45, 10.77], [2.51, 8.89, 4.11], [5.93, 3.79, 0.28], [5.14, 5.53, 9.14], [5.82, 2.37, 2.44], [4.68, 7.69, 0.77], [5.17, 5.52, 2.34], [2.79, 3.66, 3.9]], "W": [[6.72, 9.95, 8.41], [3.71, 0.3, 7.79], [5.13, 2.06, 0.79], [8.85, 6.91, 10.93]]}}, "density": {"method": "The volume that VASP's r²SCAN+rVV10 gave after the learned potential's quench.", "known_error": "It was 4% from the measured density (root mean square) in 45 oxide glasses and dense films.", "g_per_cm3": 6.78}, "thermal_conductivity": {"method": "Calculated by the harmonic theory of Allen and Feldman, in r²SCAN+rVV10 without spin, by our plane-wave PAW DFT code. That relaxed the cell's atoms again at its volume, to 0.003 eV/Å, and found its force constants by perturbation theory, at 500 eV and Γ. They were interpolated to 4×4×4 wavevectors, with the long-ranged forces of the Born charges. A mode's diffusivity sums its couplings to the others by the heat flux, and we gave that sum's delta function a Gaussian's standard deviation of 1 meV, which is four spacings of the lower half of the modes. The modes have Bose–Einstein statistics, and the structure is frozen at every temperature. Anharmonicity, the long free paths of sound waves, any electrons' heat and a film's interfaces are left out.", "known_error": "It usually reads low, and it failed its check on films. For about 55 bulk oxide glasses at room temperature, it gave a median 0.8 of the measured value, and 0.65 to 1.1 for eight in ten. About a quarter of those were measured as diffusivities, which we multiplied by our own heat capacities. For 19 oxide and nitride films the median was 0.8 too, but that range was 0.5 to 1.6, and it predicted the changes between one laboratory's films no better than assuming none. In–Zn and In–Ga–Zn oxides read 0.45 to 0.75, and no oxide of Hf or Zr could be checked. Other temperatures are nearly unchecked, and the cold values can be much lower still, as Si₃N₄'s was at 100 K.", "at_300_k_w_per_m_k": 0.702, "along_x_y_and_z_at_300_k_w_per_m_k": [0.753, 0.688, 0.665], "by_temperature_w_per_m_k": {"100 K": 0.408, "150 K": 0.527, "200 K": 0.609, "250 K": 0.664, "300 K": 0.702, "400 K": 0.748, "500 K": 0.772, "600 K": 0.787}}, "dielectric_response": {"method": "Perturbation theory in r²SCAN+rVV10 by our DFT code, on a shifted 2×2×2 mesh, with the ions' part from the harmonic modes at Γ. One soft mode can dominate that part in a cell.", "known_error": "These weren't themselves checked against measurements. In 356 oxide cells both constants were a median 2% above those of a method in VASP, whose static constant erred by about 25% against measured oxides. That one was 1.6 to 1.8 times too high for five of nine films with much La or Zr, and only 0.4 to 0.6 of the four highest measured constants, those of Nb₂O₅, SrTa₂O₆, LaLuO₃ and a bismuth borate.", "electronic_dielectric_constant": 4.35, "static_dielectric_constant": 13.9, "mean_born_charges_e": {"In": 3.29, "O": -2.12, "W": 5.41}}, "run_times": ["r²SCAN+rVV10 relaxation, perturbation theory with a field and Allen–Feldman sums in our DFT code (101 atoms): 569 s on 16 vCPUs (AMD EPYC)."]}